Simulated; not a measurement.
{"material": "amorphous SiO₂/largely crystalline HfO₂ with an oxide layer of 75% Al and 25% Pb", "family": "dipole layers between amorphous silica and largely crystalline hafnia", "design": {"dopant": "Pb", "codopant": "Al", "share": 75}, "added_cations_1e14_per_cm2": {"Al": 5.44, "Pb": 1.81}, "method": "Learned potentials made this structure. NEP89 quenched the two films, and PET-MAD relaxed them, and then, with every mass set to 25 u, melted the middle of the stack at 5000 K, held it at 3200 K for 4.5 ps, cooled it to 1400 K in 9 ps and then to 100 K, and relaxed it. r²SCAN at 500 eV (PAW, Γ point, dipole correction) then relaxed it for up to 12 steps, towards 0.12 eV/Å. Atoms tagged 0 stayed where the potentials put them, and those tagged 2 moved as one body. The undoped stacks' and crystalline oxides' values were calculated beforehand in the DFT code, with the same PAW files. A threshold shift is the vacuum step of a blank, which is the same stack with a layer of HfO₂, less this stack's.", "check_against_measurements": "This method missed its check: for six elements, differences between mean shifts were 0.32 V off, where 0.25 was allowed and predicting no change gives 0.44. That supports a large change's direction, and not its size. The other quantities are unchecked. Measured with Al alone, in other stacks: +40 mV for each 10¹⁴/cm² (Suarez-Segovia et al., IEEE Electron Device Letters), and +0.12 V for 0.56 nm of its oxide (Zheng et al., IEEE Transactions on Electron Devices, 2022). No measured shift was compared for Pb.", "limits": "There is no silicon channel, gate metal or fixed charge, and the layer was put at the interface by hand. The potentials have no explicit long-range electrostatics. PET-MAD's energies favour large dipoles more than r²SCAN's do, so it probably exaggerates differences between layers. The slab's free faces can set its gap. The melt's height is fixed by an assumed volume for each oxide, which the added thickness mostly repeats.", "note": "This is one small glass. Its step scatters from glass to glass by 0.6 to 1.2 V, depending on the layer, so only the mean of many is a prediction. A state's shares are as the DFT code divides it among the atoms, and another division would give other shares.", "zero_of_the_shifts": "The blank only adds HfO₂ to HfO₂, which should shift nothing, yet its vacuum step lies 0.26 ± 0.05 V from that of the stack with no layer, for an unknown cause. So the zero of these shifts is unsure by about that much, and those from the blank were mostly more negative than the measured ones. This layer's mean shift is negative from the blank and positive from the stack with no layer, so the calculation doesn't show which way it moves a threshold.", "threshold_shift_of_all_cells_V": {"mean": -0.208, "standard_error": 0.081, "cells": 128, "mean_from_the_stack_with_no_layer": 0.057}, "r2SCAN": {"vacuum_step_hafnia_less_silica_eV": -1.491, "slab_gap_eV": 3.669, "highest_filled_state_shares": {"O": 0.95, "Si": 0.02, "Hf": 0.0, "Pb": 0.01, "Al": 0.02}, "lowest_empty_state_shares": {"O": 0.38, "Si": 0.01, "Hf": 0.04, "Pb": 0.55, "Al": 0.01}, "threshold_shift_V": -0.169, "largest_force_left_eV_per_angstrom": 0.464, "dopants": {"Al": {"effective_coordination_number": 4.23, "oxygen_bond_angstrom": 1.813, "share_of_its_oxygens_on_Si": 0.33, "share_of_its_oxygens_on_Hf": 0.52}, "Pb": {"effective_coordination_number": 2.33, "oxygen_bond_angstrom": 2.263, "share_of_its_oxygens_on_Si": 0.4, "share_of_its_oxygens_on_Hf": 0.6}}, "Si_O_Si_bridges": 41, "oxygens_on_one_Si": 14, "O_O_bonds": 0}, "structure_from_the_learned_potentials": {"cell_angstrom": [10.5, 10.5, 29.0], "elements": "O O O O O O Si O O O O Si O Si O O O O O O Si Si O O O Si O O Si Si O O Si O O O Si Si O O O Si O Si O Si O O O O O Si Si Si O O Si Si O Si O Si O Si O O O Si O O O Si O Hf Hf O O Hf O Hf Hf O O Hf O O Hf O O O O O Hf Hf Hf O O O O O O Hf O Hf O O O Hf O Hf O Hf Hf Hf O O Hf O O O O O O Hf O O O O O O O O Hf O O O Hf Hf O O Hf Hf O O O O O O O O O O Pb Al Al Al Al O Al O Pb Al O", "tags": "0111001010010010101010111001010000101100101101000110011100100100110111011222112211222222211111112221222212221112211111212111122211211221212221111111111111111111111", "positions_angstrom": [[5.513, 0.102, 5.673], [9.395, 0.787, 9.938], [10.38, 5.823, 12.279], [6.244, 6.992, 10.37], [1.048, 9.253, 6.437], [4.401, 6.578, 8.561], [4.389, 3.51, 9.823], [0.268, 1.223, 5.632], [4.403, 2.157, 10.715], [9.171, 1.807, 7.618], [7.974, 6.078, 5.504], [6.065, 5.754, 11.453], [6.774, 4.021, 6.482], [9.333, 6.546, 8.246], [7.51, 2.119, 11.451], [2.059, 8.61, 8.75], [8.409, 10.325, 12.218], [5.366, 3.629, 8.564], [9.354, 6.485, 9.865], [2.837, 3.448, 9.124], [5.104, 7.665, 9.492], [8.251, 4.642, 6.282], [5.051, 4.641, 10.82], [7.669, 5.467, 11.731], [8.675, 1.815, 13.75], [6.03, 10.327, 8.687], [4.247, 4.987, 6.519], [6.718, 0.066, 10.127], [10.263, 1.562, 8.77], [2.45, 9.021, 10.252], [8.074, 7.434, 7.691], [4.642, 2.486, 6.265], [9.298, 1.867, 5.998], [9.106, 3.44, 5.56], [9.028, 7.794, 12.197], [2.879, 0.58, 6.172], [7.152, 2.035, 13.047], [1.466, 5.315, 12.413], [4.71, 0.629, 8.146], [7.489, 8.835, 5.577], [3.328, 0.705, 12.691], [4.408, 0.924, 6.556], [2.299, 6.734, 12.728], [3.138, 1.261, 11.243], [7.22, 0.104, 7.634], [0.977, 6.887, 16.204], [5.75, 8.758, 8.45], [9.016, 5.047, 7.672], [2.831, 7.26, 6.616], [1.791, 2.166, 11.175], [2.974, 0.026, 10.197], [1.318, 0.357, 6.552], [1.547, 7.996, 7.343], [1.576, 3.385, 10.136], [1.703, 4.214, 13.503], [1.683, 4.814, 10.88], [7.268, 7.373, 6.257], [4.265, 6.544, 6.939], [8.379, 10.295, 15.19], [5.257, 3.793, 6.951], [1.049, 0.831, 8.089], [9.036, 0.2, 13.722], [5.643, 7.14, 6.297], [7.098, 10.354, 6.022], [6.206, 0.729, 13.433], [3.901, 8.122, 10.639], [0.276, 7.023, 7.625], [8.054, 0.684, 10.874], [5.255, 6.394, 12.688], [0.225, 3.024, 9.338], [8.124, 0.929, 5.36], [9.028, 6.356, 11.457], [6.717, 2.049, 16.428], [0.413, 1.932, 23.209], [0.414, 7.187, 23.208], [5.666, 3.085, 23.631], [10.439, 7.129, 17.523], [5.653, 3.694, 17.971], [9.167, 8.336, 23.632], [9.164, 9.772, 22.104], [9.221, 8.634, 18.366], [9.141, 9.975, 19.999], [2.158, 8.334, 23.634], [7.413, 7.188, 23.213], [7.413, 0.683, 21.623], [3.912, 0.682, 21.621], [2.163, 4.521, 22.111], [5.664, 8.336, 23.64], [9.164, 5.894, 23.581], [5.691, 4.807, 19.911], [3.879, 2.596, 18.275], [9.253, 7.288, 19.817], [5.927, 8.782, 18.199], [2.262, 8.976, 18.068], [7.516, 0.943, 19.586], [7.546, 7.526, 17.924], [7.417, 3.409, 21.816], [3.913, 5.934, 21.626], [0.416, 5.925, 21.628], [10.46, 9.943, 13.682], [0.415, 3.4, 21.819], [3.913, 7.185, 23.212], [5.66, 0.645, 23.578], [2.162, 9.77, 22.102], [3.388, 0.227, 17.676], [0.413, 8.649, 21.809], [2.166, 5.892, 23.582], [5.665, 4.525, 22.107], [4.608, 3.417, 16.177], [3.721, 1.034, 19.528], [7.678, 10.2, 17.896], [5.663, 9.773, 22.108], [9.167, 4.523, 22.11], [7.433, 6.038, 19.496], [1.93, 7.347, 19.362], [9.103, 4.78, 20.035], [2.253, 3.948, 18.005], [5.632, 10.182, 19.811], [2.161, 3.082, 23.639], [6.085, 2.199, 19.26], [3.914, 3.408, 21.822], [7.598, 4.454, 18.064], [2.185, 4.886, 19.938], [3.941, 6.411, 19.544], [4.002, 5.161, 18.013], [9.162, 0.642, 23.576], [3.914, 8.656, 21.823], [0.413, 0.675, 21.624], [9.167, 2.148, 19.93], [1.835, 2.144, 19.397], [7.412, 5.935, 21.628], [1.937, 2.569, 16.502], [0.319, 8.106, 13.022], [9.164, 3.084, 23.636], [5.662, 5.894, 23.58], [2.201, 10.138, 19.973], [7.414, 1.939, 23.205], [0.359, 5.996, 19.489], [7.412, 8.656, 21.822], [2.162, 0.64, 23.575], [3.912, 1.935, 23.207], [0.303, 0.91, 19.504], [0.352, 9.924, 18.056], [1.378, 8.721, 11.376], [5.653, 8.969, 16.293], [1.597, 5.392, 16.433], [6.358, 3.232, 13.743], [9.175, 1.933, 17.536], [0.228, 7.095, 14.778], [4.042, 8.12, 18.369], [0.21, 4.273, 18.275], [5.83, 7.3, 19.749], [6.63, 8.319, 14.555], [3.921, 7.51, 12.563], [5.601, 2.457, 15.131], [8.06, 0.953, 16.553], [3.509, 1.78, 16.578], [2.053, 8.082, 16.337], [4.548, 0.128, 13.728], [4.493, 8.866, 13.515], [0.428, 3.687, 15.196], [9.115, 3.478, 18.607], [4.328, 1.123, 15.166]]}, "structure_after_r2SCAN": {"cell_angstrom": [10.5, 10.5, 29.0], "elements": "O O O O O O Si O O O O Si O Si O O O O O O Si Si O O O Si O O Si Si O O Si O O O Si Si O O O Si O Si O Si O O O O O Si Si Si O O Si Si O Si O Si O Si O O O Si O O O Si O Hf Hf O O Hf O Hf Hf O O Hf O O Hf O O O O O Hf Hf Hf O O O O O O Hf O Hf O O O Hf O Hf O Hf Hf Hf O O Hf O O O O O O Hf O O O O O O O O Hf O O O Hf Hf O O Hf Hf O O O O O O O O O O Pb Al Al Al Al O Al O Pb Al O", "tags": "0111001010010010101010111001010000101100101101000110011100100100110111011222112211222222211111112221222212221112211111212111122211211221212221111111111111111111111", "positions_angstrom": [[5.513, 0.102, 5.673], [9.37, 0.794, 9.938], [10.307, 6.007, 12.189], [6.207, 6.996, 10.376], [1.048, 9.253, 6.437], [4.401, 6.578, 8.561], [4.39, 3.506, 9.822], [0.268, 1.223, 5.632], [4.448, 2.17, 10.732], [9.171, 1.807, 7.618], [7.974, 6.078, 5.504], [6.012, 5.768, 11.472], [6.774, 4.021, 6.482], [9.333, 6.546, 8.246], [7.469, 2.208, 11.356], [2.059, 8.61, 8.75], [8.289, 10.466, 12.253], [5.366, 3.629, 8.564], [9.32, 6.487, 9.838], [2.837, 3.448, 9.124], [5.084, 7.681, 9.49], [8.251, 4.642, 6.282], [5.0, 4.672, 10.813], [7.627, 5.496, 11.732], [8.564, 2.043, 13.706], [6.03, 10.327, 8.687], [4.247, 4.987, 6.519], [6.698, 0.081, 10.127], [10.263, 1.562, 8.77], [2.456, 9.119, 10.206], [8.074, 7.434, 7.691], [4.642, 2.486, 6.265], [9.298, 1.867, 5.998], [9.106, 3.44, 5.56], [8.858, 7.954, 11.994], [2.879, 0.58, 6.172], [7.03, 2.198, 12.933], [1.38, 5.482, 12.313], [4.71, 0.629, 8.146], [7.489, 8.835, 5.577], [3.432, 0.599, 12.693], [4.408, 0.924, 6.556], [2.223, 6.876, 12.628], [3.201, 1.273, 11.307], [7.22, 0.104, 7.634], [0.469, 7.497, 15.941], [5.75, 8.758, 8.45], [9.016, 5.047, 7.672], [2.831, 7.26, 6.616], [1.888, 2.253, 11.293], [2.966, 0.118, 10.175], [1.318, 0.357, 6.552], [1.547, 7.996, 7.343], [1.602, 3.392, 10.179], [1.494, 4.412, 13.459], [1.626, 4.887, 10.818], [7.268, 7.373, 6.257], [4.265, 6.544, 6.939], [8.354, 10.568, 15.203], [5.257, 3.793, 6.951], [1.049, 0.831, 8.089], [8.949, 0.425, 13.7], [5.643, 7.14, 6.297], [7.098, 10.354, 6.022], [6.14, 0.933, 13.474], [3.87, 8.181, 10.614], [0.276, 7.023, 7.625], [8.009, 0.753, 10.85], [5.194, 6.455, 12.679], [0.251, 2.98, 9.403], [8.124, 0.929, 5.36], [8.918, 6.453, 11.401], [6.583, 2.62, 16.064], [-0.158, 2.727, 22.789], [-0.158, 7.982, 22.788], [5.095, 3.88, 23.211], [9.848, 7.766, 17.165], [5.106, 4.478, 17.66], [8.596, 9.131, 23.212], [8.593, 10.567, 21.684], [8.658, 9.377, 17.929], [8.602, 10.756, 19.572], [1.587, 9.129, 23.214], [6.842, 7.983, 22.792], [6.842, 1.477, 21.203], [3.341, 1.477, 21.201], [1.592, 5.316, 21.691], [5.093, 9.131, 23.22], [8.593, 6.689, 23.161], [5.142, 5.627, 19.524], [3.355, 3.335, 17.897], [8.654, 8.064, 19.386], [5.336, 9.579, 17.68], [1.738, 9.729, 17.66], [6.918, 1.686, 19.177], [6.943, 8.264, 17.407], [6.846, 4.204, 21.396], [3.342, 6.729, 21.206], [-0.155, 6.72, 21.208], [10.37, 10.177, 13.578], [-0.156, 4.194, 21.398], [3.342, 7.98, 22.792], [5.089, 1.439, 23.158], [1.591, 10.564, 21.682], [2.936, 0.93, 17.279], [-0.158, 9.444, 21.389], [1.595, 6.687, 23.162], [5.094, 5.32, 21.686], [4.356, 4.004, 15.808], [3.136, 1.766, 19.14], [7.142, 10.885, 17.543], [5.092, 10.568, 21.688], [8.596, 5.318, 21.69], [6.879, 6.852, 19.075], [1.418, 8.103, 18.93], [8.543, 5.583, 19.628], [1.709, 4.616, 17.675], [5.07, 10.92, 19.357], [1.59, 3.876, 23.219], [5.51, 2.975, 18.935], [3.343, 4.202, 21.402], [7.062, 5.179, 17.678], [1.636, 5.658, 19.534], [3.393, 7.172, 19.096], [3.496, 5.855, 17.623], [8.591, 1.437, 23.156], [3.343, 9.451, 21.403], [-0.158, 1.47, 21.204], [8.521, 2.932, 19.546], [1.281, 2.848, 19.025], [6.841, 6.73, 21.208], [1.502, 3.246, 16.143], [0.125, 8.368, 12.798], [8.593, 3.879, 23.216], [5.09, 6.689, 23.16], [1.668, 10.85, 19.54], [6.843, 2.733, 22.785], [-0.184, 6.739, 19.075], [6.841, 9.451, 21.401], [1.591, 1.434, 23.154], [3.341, 2.729, 22.787], [-0.327, 1.673, 18.998], [-0.192, 10.587, 17.637], [1.314, 8.885, 11.275], [5.224, 9.905, 15.69], [1.177, 6.08, 16.267], [6.219, 3.505, 13.406], [8.962, 2.482, 17.277], [-0.238, 7.395, 14.498], [3.513, 8.767, 17.741], [-0.34, 4.946, 17.936], [5.269, 8.123, 19.271], [6.45, 8.418, 14.554], [3.869, 7.59, 12.517], [5.374, 2.932, 14.857], [7.86, 1.5, 16.236], [3.121, 2.534, 16.163], [1.396, 8.823, 15.939], [4.548, 0.202, 14.003], [4.498, 8.913, 13.458], [-0.084, 4.27, 14.903], [8.568, 4.251, 18.293], [4.07, 1.698, 14.945]]}, "run_times": ["melt and quench of 2 cells with the learned potential PET-MAD, 64 runs (163 atoms): 2,264 to 5,360 s each on 4 vCPUs (AMD EPYC, Intel Xeon).", "r²SCAN relaxation, 128 runs (163 atoms): 98 to 851 s each on 16 vCPUs (AMD EPYC, Intel Xeon).", "HSE06 single point, 4 runs (163 atoms): 408 to 839 s each on 16 vCPUs (AMD EPYC, Intel Xeon)."]}